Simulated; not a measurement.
{"formula": "PtAg4Au", "space_group": "P4/mmm", "property": "relaxed structure and formation energy", "method": {"name": "r²SCAN", "program": "dft", "known_error": "On alloys and other crystals with few anions or none in our tests, it missed measured formation enthalpies by 0.05 eV per atom and volumes by 1.5% on average. Its competing phases and elements may have used any of our builds. Put on one zero, their energies agreed within 0.13 meV per atom in nine of ten, but about one magnetic run in fifty ended in another state."}, "notes": ["A learned potential took the relaxation's first steps, and DFT finished it. No distortion of lower symmetry was looked for, except any that an order of spins or orbitals brings, so the crystal may be unstable against one.", "The values with spin–orbit coupling rest on a further run, with no atom moved. All the others leave it out.", "The hull is built from a list of measured and predicted phases of these elements, in the same method. Most of those were relaxed by a learned potential and then loosely by DFT, which in a few left the potential's cell as it was.", "In our tests the cohesive energies of 22 transition metals missed by 0.4 eV per atom on average, and a compound carries its elements' errors in proportion.", "The states at the Fermi level are averaged over about 0.1 eV.", "A label such as Ag1 counts that element's sites, in the structure's order.", "The formation energy is relative to fcc Pt, fcc Ag and fcc Au.", "Our list of phases has no other structure of this formula, so none was compared."], "values": {"formation_energy_eV_per_atom": -0.033, "energy_above_hull_meV_per_atom": 34, "cohesive_energy_eV_per_atom": 3.46, "band_gap_eV": 0.0, "states_at_fermi_level_per_eV_per_atom": 0.32, "unenhanced_sommerfeld_coefficient_mJ_per_K2_per_mol_of_atoms": 0.75, "density_g_per_cm3": 13.51, "volume_Å3_per_atom": 16.87, "magnetic_order": "none", "formation_energy_with_spin_orbit_eV_per_atom": -0.025, "band_gap_with_spin_orbit_eV": 0.0, "states_at_fermi_level_with_spin_orbit_per_eV_per_atom": 0.35, "dimensions_of_bonding": 3, "is_polar": false, "nearest_neighbours_Å": {"Ag–Ag": 2.85, "Au–Au": 2.85, "Pt–Ag": 2.85}, "neighbours": {"Pt": "8 Ag at 2.85 Å and 4 Pt at 2.85 Å [cuboctahedron]", "Ag1": "8 Ag (4 at 2.85 and 4 at 2.91 Å) and 4 Au at 2.93 Å [cuboctahedron]", "Ag2": "4 Pt at 2.85 Å and 8 Ag (4 at 2.85 and 4 at 2.91 Å) [cuboctahedron]", "Au": "4 Au at 2.85 Å and 8 Ag at 2.93 Å [cuboctahedron]"}, "lowest_mixture_of_other_formulas": [{"formula": "Ag3Au", "space_group": "Pm-3m", "share_of_atoms": 0.667, "formation_energy_eV_per_atom": -0.059, "structure_is_from": "the Materials Project"}, {"formula": "PtAg", "space_group": "R-3m", "share_of_atoms": 0.333, "formation_energy_eV_per_atom": -0.082, "structure_is_from": "the Materials Project"}], "energy_above_that_mixture_meV_per_atom": 34}, "structure": {"cell": {"a": 2.851, "c": 12.456}, "sites": [["Pt", "1a", 0, 0, 0], ["Ag", "2g", 0, 0, 0.3295], ["Ag", "2h", 0.5, 0.5, 0.1613], ["Au", "1d", 0.5, 0.5, 0.5]], "relaxed_in": "r²SCAN", "before_relaxation": {"source": "a calculated one from the Alexandria database", "space_group": "P4/mmm", "cell": {"a": 2.884, "c": 12.549}, "sites": [["Pt", "1a", 0, 0, 0], ["Ag", "2g", 0, 0, 0.3295], ["Ag", "2h", 0.5, 0.5, 0.161], ["Au", "1d", 0.5, 0.5, 0.5]]}}, "notes_on_the_results": {"notes": ["No lower state came from starting with parallel or opposed spins."]}, "run_times": {"relaxation_and_ground_state": ["The learned potential PET-MAD, first guess at the structure, which DFT may not use (6 atoms): 12 s on 4 vCPUs (Intel Xeon).", "r²SCAN single point, 10 runs: from 6 s (6 atoms, 288 k-points, light settings) to 26 s (12 atoms, 144 k-points, spin-polarised, light settings) on 4 vCPUs, summing to 2.3 min.", "r²SCAN relaxation (6 atoms, 507 k-points, 6 steps): 18 s on 4 vCPUs (AMD EPYC).", "r²SCAN relaxation (6 atoms, 864 k-points, 5 steps): 19 s on 16 vCPUs (Intel Xeon).", "r²SCAN single point with band energies (6 atoms, 484 k-points, bands at 207 k-points): 18 s on 4 vCPUs (AMD EPYC).", "r²SCAN single point with density of states (6 atoms, 200 k-points, 1,600-point k-mesh for the density of states): 18 s on 4 vCPUs (Intel Xeon).", "r²SCAN+SOC single point with density of states (6 atoms, 200 k-points, 1,600-point k-mesh for the density of states): 15 s on 16 vCPUs (AMD EPYC).", "Together these used 23 vCPU-minutes."]}}